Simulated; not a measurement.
{"title": "Ligand exchange on a hydrogen-ended face, on Si(110), with one H on each top Si atom: MoO₂Cl₂ binds at Si–H and loses Cl as HCl", "sort": "ligand exchange on a hydrogen-ended face", "process": "Steps of this sort occur in a precursor's half-cycle of atomic layer deposition. These molecules and this surface are one of many combinations that were calculated for comparison, and need not be a working process.", "equation": "Si–H* + MoO₂Cl₂ → Si–MoO₂Cl* + HCl", "notation": "A star marks what is bound to the surface.", "surface": "Si(110), with one H on each top Si atom", "molecules": ["MoO₂Cl₂, dichlorodioxomolybdenum", "HCl, hydrogen chloride"], "series": [{"series": "on several surfaces: MoO₂Cl₂ binds at X–H and loses Cl as HCl", "what_changes": "the surface", "here": "Si(110), with one H on each top Si atom"}], "method": {"slab": "The slab was cut from the bulk crystal, with 5 atomic layers and an H-capped back. The lowest layer and its H are held. The cell has r²SCAN+rVV10's own lattice constants. For this record DFT relaxed all but the 24 held atoms of the slab's 84 (Si₆₀H₂₄), in a periodic cell of 11.53 by 10.87 Å at 90° (1.25 nm²) that is 27.5 Å high.", "dft": "Plane-wave PAW DFT in our DFT code, with a cutoff of 540 eV (around which the plane waves fade out), a 2×2 mesh of k-points shifted from Γ by 0.5 and 0.5 of a step, Gaussian smearing of 0.01 eV and a dipole correction. Each gas is one molecule in a box, at the same cutoff. Structures were converged on r²SCAN+rVV10's own forces, to 0.03 eV/Å unless a doubt says otherwise, by our optimiser, in which a learned potential only chooses the next point. Each energy is then a single point with a search for lower electronic states, magnetic ones included. The values in HSE06-D3(BJ), rev-vdW-DF2 and RPBE are such single points on r²SCAN+rVV10's structures, and not those methods' own minima or saddles. RPBE has no dispersion term, so can put a state that dispersion binds, as it does a large adsorbed molecule, far too high.", "search": "Paths were searched with the potential PET-MAD (PET-MAD-S 1.6, learned from r²SCAN without spin), with D3(BJ) added. From 2 choices of reacting atoms it relaxed 224 poses with the bonds half made, tried to climb from 32 of them to saddles, and drove the bonds from 20 other starts, and found 52 paths, repeats included. A second learned potential made 150 further searches for saddles and relaxed 200 poses of the adsorbed gas. 6 of the lowest paths were then tried in DFT. The record gives one that runs downhill from the gas if there is one, and otherwise the lowest, preferring those without side reactions. Each saddle has a negative curvature in DFT, and was followed down on both sides. A lower path, or another reaction altogether, may exist. Any barrier between the gas and the path's start wasn't searched for in DFT.", "clusters": "A value “on a cluster” is the slab's in HSE06-D3(BJ), plus the named method's less HSE06-D3(BJ)'s on H10Cl2MoO2Si4, which is cut from each structure around the reacting atoms, with H on its 7 cut bonds. A gas is its own cluster. Those runs are our DFT code's, all-electron and scalar-relativistic, with the functionals in x2c-TZVPPall with added diffuse functions, and with no counterpoise correction. CCSD(T) is on restricted Hartree–Fock orbitals, with a frozen core and frozen natural orbitals, in x2c-TZVPPall, and MP2 adds the step to x2c-QZVPPall with diffuse functions, without extrapolating. Whatever the cluster leaves out, such as most of a molecule's binding by dispersion, stays the hybrid's. As a test of the cut, the change from r²SCAN+rVV10 to HSE06-D3(BJ) in the barrier differs by 0.10 eV between cluster and slab, or 5% of that value.", "zero_point_terms": "They are harmonic, from the vibrations of 12 atoms at and around the reacting bonds, with all the others held. Each is for r²SCAN+rVV10's own states, and needn't suit a method whose value is between others.", "warnings": "The optimiser's points go through the program's interface for dynamics, which can warn of a trajectory's energy whenever the search jumps to an unrelated structure. A real change of electronic state at a given structure shows against its single point, and is then listed as a doubt."}, "known_errors": ["This sort of step hasn't been checked against measurements. Where 17 of our saddles' energies from the gas were set against experiments, mostly for small molecules on silicon and metals, r²SCAN+rVV10 was off by 0.38 eV on average (70% of their mean size), and too low in 16. On the same structures the error was 0.30 eV (55%) in rev-vdW-DF2, 0.28 eV (51%) in RPBE.", "In 97 random steps of this kind, searched with one potential, a second search with twice the tries found a path more than 0.1 eV lower, or one with no barrier, in 16, where barriers averaged 0.9 eV. Three slower ones hadn't ended, and neither search can find a mechanism that wasn't among its routes.", "On our structures, mostly of non-metals, VASP's single points repeated 133 of r²SCAN+rVV10's barriers to 0.008 eV on average (1% of their mean size), and 159 reaction energies to 0.012 eV (1%). A finer k-mesh moved such values by under 0.01 eV on average (under 1%), and by 0.17 eV at most.", "Energies are electronic ones, extrapolated to no smearing, with no zero-point, thermal or entropy terms and no spin–orbit coupling. They hold for this slab and coverage, and the slab's size wasn't varied for this case."], "reacting_bonds": {"site_and_mechanism": "at a SiH bonded to three Si, with that group's own hydrogen", "bonds_to_form": ["H76–Cl89", "Mo85–Si52"], "bonds_to_break": ["Si52–H76"], "bonds_free_to_break_or_stay": ["Mo85–Cl89"]}, "outcome": "One saddle was found on the path.", "values": [{"quantity": "barrier", "definition": "The energy of the saddle less that of the adsorbed complex. The path itself starts 0.04 eV above the latter, and no barrier between those two was calculated.", "eV": {"r²SCAN+rVV10": 1.8, "CCSD(T) on a cluster": 1.77, "HSE06-D3(BJ)": 1.68, "rev-vdW-DF2": 1.78, "RPBE": 2.3, "ωB97M-V on a cluster": 1.87}, "agreement": "The slab's 3 methods with dispersion span 0.12 eV, or 7% of r²SCAN+rVV10's value.", "zero_point_term_to_add_eV": {"r²SCAN+rVV10": -0.08}}, {"quantity": "saddle's energy from the gas", "definition": "The energy of the saddle less that of the reactants apart. It's negative where the saddle lies below the gas's level.", "eV": {"r²SCAN+rVV10": 1.47, "CCSD(T) on a cluster": null, "HSE06-D3(BJ)": 1.19, "rev-vdW-DF2": 1.46, "RPBE": 2.51, "ωB97M-V on a cluster": 1.43}, "agreement": "The slab's 3 methods with dispersion agree on the sign, and span 0.28 eV, or 19% of r²SCAN+rVV10's value. RPBE, without dispersion, has the same sign as r²SCAN+rVV10.", "zero_point_term_to_add_eV": {"r²SCAN+rVV10": -0.06}}, {"quantity": "reverse barrier", "definition": "The energy of the saddle less that of the path's end.", "eV": {"r²SCAN+rVV10": 0.84, "CCSD(T) on a cluster": 0.98, "HSE06-D3(BJ)": 0.91, "rev-vdW-DF2": 0.85, "RPBE": 1.25, "ωB97M-V on a cluster": 1.02}, "agreement": "The slab's 3 methods with dispersion span 0.07 eV, or 8% of r²SCAN+rVV10's value.", "zero_point_term_to_add_eV": {"r²SCAN+rVV10": -0.06}}, {"quantity": "largest rise", "definition": "Each method's own largest rise from one state to a later one, between the reactants and the products, among the states that it calculated. In r²SCAN+rVV10 it's from the adsorbed complex to the saddle.", "eV": {"r²SCAN+rVV10": 1.8, "CCSD(T) on a cluster": 1.77, "HSE06-D3(BJ)": 1.68, "rev-vdW-DF2": 1.78, "RPBE": 2.51, "ωB97M-V on a cluster": 1.87}, "agreement": "The slab's 3 methods with dispersion span 0.12 eV, or 7% of r²SCAN+rVV10's value.", "zero_point_term_to_add_eV": {"r²SCAN+rVV10": -0.08}}, {"quantity": "adsorption energy", "definition": "The energy of the adsorbed complex less that of the reactants apart. It's negative where the gas binds, before it reacts. Only places near the reacting sites were searched.", "eV": {"r²SCAN+rVV10": -0.34, "CCSD(T) on a cluster": null, "HSE06-D3(BJ)": -0.49, "rev-vdW-DF2": -0.31, "RPBE": 0.21, "ωB97M-V on a cluster": -0.45}, "agreement": "The slab's 3 methods with dispersion agree on the sign, and span 0.18 eV, or 53% of r²SCAN+rVV10's value. RPBE, without dispersion, has the opposite sign to r²SCAN+rVV10.", "zero_point_term_to_add_eV": {"r²SCAN+rVV10": 0.01}}, {"quantity": "reaction energy", "definition": "The energy of the products apart less that of the reactants apart. It's negative where the step releases energy. The surface after was relaxed from this path's end, and may not be in its lowest form.", "eV": {"r²SCAN+rVV10": 0.81, "CCSD(T) on a cluster": null, "HSE06-D3(BJ)": 0.48, "rev-vdW-DF2": 0.78, "RPBE": 1.21, "ωB97M-V on a cluster": 0.57}, "agreement": "The slab's 3 methods with dispersion agree on the sign, and span 0.33 eV, or 41% of r²SCAN+rVV10's value. RPBE, without dispersion, has the same sign as r²SCAN+rVV10.", "zero_point_term_to_add_eV": {"r²SCAN+rVV10": -0.05}}, {"quantity": "reaction energy before anything leaves", "definition": "The energy of the path's end less that of the reactants apart.", "eV": {"r²SCAN+rVV10": 0.63, "CCSD(T) on a cluster": null, "HSE06-D3(BJ)": 0.28, "rev-vdW-DF2": 0.61, "RPBE": 1.26, "ωB97M-V on a cluster": 0.41}, "agreement": "The slab's 3 methods with dispersion agree on the sign, and span 0.35 eV, or 56% of r²SCAN+rVV10's value. RPBE, without dispersion, has the same sign as r²SCAN+rVV10.", "zero_point_term_to_add_eV": {"r²SCAN+rVV10": 0.0}}, {"quantity": "desorption energy of what leaves", "definition": "The energy of the products apart less that of the path's end. It includes the surface's relaxation afterwards, and no barrier to it was searched for.", "eV": {"r²SCAN+rVV10": 0.18, "CCSD(T) on a cluster": 0.17, "HSE06-D3(BJ)": 0.19, "rev-vdW-DF2": 0.17, "RPBE": -0.05, "ωB97M-V on a cluster": 0.16}, "agreement": "The slab's 3 methods with dispersion agree on the sign, and span 0.02 eV, or 11% of r²SCAN+rVV10's value. RPBE, without dispersion, has the opposite sign to r²SCAN+rVV10.", "zero_point_term_to_add_eV": {"r²SCAN+rVV10": -0.04}}], "rate_constants": {"about": "log₁₀ of rates in s⁻¹ over one saddle at one site, by harmonic transition-state theory. Each takes its method's energies, and r²SCAN+rVV10's quantum vibrations of the atoms that the zero-point terms cover, with those under 50 cm⁻¹ raised to that. The spread is that of the methods with dispersion. It isn't the whole error, since tunnelling, other paths, anharmonic motion and the other atoms' entropy are left out. None is given where a barrier is too low for the theory, or from a molecule that the method binds by under 3kT. They haven't been checked against measurements, and aren't rates of growth or etching.", "tables": [{"of": "From the gas over the saddle. It's for a free site and an ideal gas at 1 Torr, and holds while adsorbed molecules mostly desorb again. None is given where they would mostly fill the site.", "rates": [{"celsius": 100, "log10_per_second": {"r²SCAN+rVV10": -19.0, "HSE06-D3(BJ)": -15.3, "rev-vdW-DF2": -18.9, "RPBE": -33.1, "ωB97M-V on a cluster": -18.4}, "spread_in_decades": 3.7}, {"celsius": 200, "log10_per_second": {"r²SCAN+rVV10": -14.7, "HSE06-D3(BJ)": -11.9, "rev-vdW-DF2": -14.7, "RPBE": -25.9, "ωB97M-V on a cluster": -14.3}, "spread_in_decades": 2.8}, {"celsius": 300, "log10_per_second": {"r²SCAN+rVV10": -12.0, "HSE06-D3(BJ)": -9.6, "rev-vdW-DF2": -11.9, "RPBE": -21.2, "ωB97M-V on a cluster": -11.6}, "spread_in_decades": 2.4}, {"celsius": 400, "log10_per_second": {"r²SCAN+rVV10": -10.0, "HSE06-D3(BJ)": -7.9, "rev-vdW-DF2": -10.0, "RPBE": -17.8, "ωB97M-V on a cluster": -9.7}, "spread_in_decades": 2.1}]}, {"of": "From the adsorbed complex over the saddle. The molecule can desorb instead, so this doesn't rank gases by how readily they react.", "rates": [{"celsius": 100, "log10_per_second": {"r²SCAN+rVV10": -11.2, "CCSD(T) on a cluster": null, "HSE06-D3(BJ)": -9.6, "rev-vdW-DF2": -10.8, "RPBE": null, "ωB97M-V on a cluster": -12.1}}, {"celsius": 200, "log10_per_second": {"r²SCAN+rVV10": -6.2, "CCSD(T) on a cluster": null, "HSE06-D3(BJ)": -4.9, "rev-vdW-DF2": -5.9, "RPBE": null, "ωB97M-V on a cluster": -7.0}}, {"celsius": 300, "log10_per_second": {"r²SCAN+rVV10": -3.0, "CCSD(T) on a cluster": null, "HSE06-D3(BJ)": -1.9, "rev-vdW-DF2": -2.7, "RPBE": null, "ωB97M-V on a cluster": -3.6}}, {"celsius": 400, "log10_per_second": {"r²SCAN+rVV10": -0.7, "CCSD(T) on a cluster": null, "HSE06-D3(BJ)": 0.2, "rev-vdW-DF2": -0.5, "RPBE": null, "ωB97M-V on a cluster": -1.2}}]}, {"of": "Backwards from the path's end over the saddle. The molecule can desorb instead, so this doesn't rank gases by how readily they react.", "rates": [{"celsius": 100, "log10_per_second": {"r²SCAN+rVV10": 1.0, "CCSD(T) on a cluster": -0.9, "HSE06-D3(BJ)": 0.0, "rev-vdW-DF2": 0.8, "RPBE": null, "ωB97M-V on a cluster": -1.4}, "spread_in_decades": 2.4}, {"celsius": 200, "log10_per_second": {"r²SCAN+rVV10": 3.2, "CCSD(T) on a cluster": 1.7, "HSE06-D3(BJ)": 2.4, "rev-vdW-DF2": 3.1, "RPBE": null, "ωB97M-V on a cluster": null}}, {"celsius": 300, "log10_per_second": {"r²SCAN+rVV10": null, "CCSD(T) on a cluster": null, "HSE06-D3(BJ)": 4.0, "rev-vdW-DF2": null, "RPBE": null, "ωB97M-V on a cluster": null}}]}]}, "notes": ["A separate search over sites and conformers found no product of this equation alone that lies more than 0.05 eV below this path's.", "CCSD(T) on a cluster gave no energy for the arriving gas. Its T₁ diagnostic of 0.025 is too large for one reference to be trusted."], "states": {"about": "All of these are r²SCAN+rVV10's, unless a key names another method. An atom's number is its place in the cell, and a bonded neighbour is any atom within about 1.3 times the sum of the covalent radii, which at a saddle can be a mere contact. Energies count from the surface before the step, with any arriving gas far away. An imaginary wavenumber is from DFT's curvature along a direction that the optimiser's model gave, so its size is a lower limit. Stiff vibrations are the harmonic ones above 1300 cm⁻¹, of the atoms around the reacting bonds alone. Bader's charges are left out where their basins were doubtful, and on a slab with covalent bonds between like atoms, where their signs can mislead. Löwdin's are on another scale, and are too positive by the electrons that their orbitals miss, as their mean shows. A slab's gap and edges are those of the whole thin slab at its k-points, surface states and underside included, so they aren't the material's own. Those points omit Γ, so they can overstate even the slab's gap, and serve only to compare states. Where a molecule has no bound empty level, its LUMO is a state of its box. The dipole is the whole cell's, and is positive where its positive end is on top.", "in_order": [{"state": "the surface before the step", "is": "a minimum", "lengths_Å": {"Si52–H76": 1.5}, "stiff_vibrations_per_cm": [2146, 2148, 2152], "bonded_neighbours_Å": {"Si52": "H76 1.50, Si59 2.34, Si57 2.34, Si47 2.35", "H76": "Si52 1.50"}, "loewdin_charges_e": {"Si52": 0.14, "H76": -0.05, "mean of all atoms": 0.04}, "gap_eV": {"r²SCAN+rVV10": 2.07, "HSE06-D3(BJ)": 2.5}, "band_edges_from_the_vacuum_eV": {"r²SCAN+rVV10": {"highest_filled": -5.3, "lowest_empty": -3.23}, "HSE06-D3(BJ)": {"highest_filled": -5.52, "lowest_empty": -3.02}}, "dipole_e_Å": 0.0}, {"state": "the arriving gas", "is": "a molecule of MoO₂Cl₂", "lengths_Å": {"Mo85–Cl89": 2.25}, "bonded_neighbours_Å": {"Mo85": "O86 1.68, O87 1.68, Cl89 2.25, Cl88 2.25", "Cl89": "Mo85 2.25"}, "loewdin_charges_e": {"Mo85": 1.56, "Cl89": -0.27, "mean of all atoms": 0.04}, "homo_lumo_gap_eV": {"r²SCAN+rVV10": 4.18, "HSE06-D3(BJ)": 5.28}}, {"state": "the adsorbed complex", "is": "a minimum off the path, the lowest that was found with the gas whole, which may lie at another site", "energy_eV": -0.34, "lengths_Å": {"Mo85–Cl89": 2.25, "Mo85–H76": 2.94, "Mo85–Si52": 4.16}, "stiff_vibrations_per_cm": [2118, 2153, 2159], "bonded_neighbours_Å": {"Si52": "H76 1.50, Si59 2.34, Si57 2.34, Si47 2.35", "H76": "Si52 1.50", "Mo85": "O87 1.67, O86 1.68, Cl88 2.25, Cl89 2.25", "Cl89": "Mo85 2.25"}, "loewdin_charges_e": {"Si52": 0.14, "H76": -0.09, "Mo85": 1.55, "Cl89": -0.26, "mean of all atoms": 0.04}, "gap_eV": {"r²SCAN+rVV10": 0.9, "HSE06-D3(BJ)": 1.4}, "dipole_e_Å": -0.11}, {"state": "the path's start", "is": "a minimum", "energy_eV": -0.29, "lengths_Å": {"H76–Cl89": 3.14, "Mo85–Si52": 4.14, "Si52–H76": 1.5, "Mo85–Cl89": 2.25}}, {"state": "the saddle", "is": "a saddle", "energy_eV": 1.47, "lengths_Å": {"H76–Cl89": 1.43, "Mo85–Si52": 2.71, "Si52–H76": 2.1, "Mo85–Cl89": 2.63}, "angles_deg": {"Si52–H76–Cl89": 170, "Mo85–Cl89–H76": 56, "H76–Si52–Mo85": 52, "Cl89–Mo85–Si52": 82}, "imaginary_wavenumber_per_cm": 272, "stiff_vibrations_per_cm": [1468, 2158, 2168], "bonded_neighbours_Å": {"Si52": "Si59 2.35, Si57 2.36, Si47 2.39, Mo85 2.71", "H76": "Cl89 1.43", "Mo85": "O86 1.68, O87 1.70, Cl88 2.28, Cl89 2.63, Si52 2.71", "Cl89": "H76 1.43, Mo85 2.63"}, "loewdin_charges_e": {"Si52": -0.07, "H76": 0.16, "Mo85": 1.39, "Cl89": -0.17, "mean of all atoms": 0.04}, "gap_eV": {"r²SCAN+rVV10": 1.4, "HSE06-D3(BJ)": 1.98}, "dipole_e_Å": -0.25}, {"state": "the path's end", "is": "a minimum", "energy_eV": 0.63, "lengths_Å": {"H76–Cl89": 1.29, "Mo85–Si52": 2.57, "Si52–H76": 4.37, "Mo85–Cl89": 4.17}, "stiff_vibrations_per_cm": [2164, 2178, 2774], "bonded_neighbours_Å": {"Si52": "Si59 2.35, Si57 2.36, Si47 2.37, Mo85 2.57", "H76": "Cl89 1.29", "Mo85": "O87 1.68, O86 1.70, Cl88 2.25, Si52 2.57", "Cl89": "H76 1.29"}, "loewdin_charges_e": {"Si52": -0.16, "H76": 0.27, "Mo85": 1.41, "Cl89": -0.21, "mean of all atoms": 0.04}, "gap_eV": {"r²SCAN+rVV10": 1.04, "HSE06-D3(BJ)": 1.55}, "dipole_e_Å": -0.38}, {"state": "the surface after the step", "is": "a minimum", "lengths_Å": {"Mo85–Si52": 2.57}, "stiff_vibrations_per_cm": [2158, 2167], "bonded_neighbours_Å": {"Si52": "Si57 2.35, Si47 2.36, Si59 2.37, Mo85 2.57", "Mo85": "O86 1.68, O87 1.68, Cl88 2.26, Si52 2.57"}, "loewdin_charges_e": {"Si52": -0.17, "Mo85": 1.41, "mean of all atoms": 0.04}, "gap_eV": {"r²SCAN+rVV10": 1.16, "HSE06-D3(BJ)": 1.67}, "band_edges_from_the_vacuum_eV": {"r²SCAN+rVV10": {"highest_filled": -5.68, "lowest_empty": -4.52}, "HSE06-D3(BJ)": {"highest_filled": -5.92, "lowest_empty": -4.25}}, "dipole_e_Å": -0.27}, {"state": "the leaving gas", "is": "a molecule of HCl", "lengths_Å": {"H76–Cl89": 1.28}, "stiff_vibrations_per_cm": [2973], "bonded_neighbours_Å": {"H76": "Cl89 1.28", "Cl89": "H76 1.28"}, "loewdin_charges_e": {"H76": 0.28, "Cl89": -0.19, "mean of all atoms": 0.05}, "homo_lumo_gap_eV": {"r²SCAN+rVV10": 7.77, "HSE06-D3(BJ)": 8.29}}]}, "structures": {"about": "Positions in Å of the reacting groups and the atoms that hold them, with the vacuum along +z. The slab is periodic in its plane, so two bonded atoms may be printed a cell apart. The minima and saddles are r²SCAN+rVV10's.", "the path's start": "Si47 9.61 8.15 12.94; Si52 9.61 9.52 14.85; Si57 7.69 10.85 14.90; Si59 11.54 10.86 14.88; H76 9.64 8.59 16.02; Mo85 9.33 8.54 18.86; O86 8.08 9.40 18.15; O87 9.30 6.99 18.21; Cl88 8.96 8.40 21.07; Cl89 11.33 9.52 18.50", "the saddle": "Si47 9.61 8.16 13.07; Si52 9.67 9.66 14.94; Si57 7.69 10.95 14.88; Si59 11.62 10.96 14.84; H76 10.81 9.47 16.69; Mo85 8.96 8.49 17.27; O86 8.11 9.68 18.09; O87 7.90 7.87 16.08; Cl88 9.39 6.63 18.53; Cl89 11.38 9.24 17.98", "the path's end": "Si47 9.61 8.13 13.01; Si52 9.62 9.56 14.90; Si57 7.67 10.89 14.87; Si59 11.54 10.91 14.85; H76 11.58 11.04 18.52; Mo85 9.45 8.99 17.40; O86 9.70 10.55 18.02; O87 7.84 8.55 17.63; Cl88 10.89 7.53 18.32; Cl89 12.87 11.03 18.64"}, "run_times": ["search for the step's paths with the learned potential PET-MAD and D3(BJ) (89 atoms): 2,729 s on 16 vCPUs (AMD EPYC).", "first guesses at the step's saddles with the learned potential PET-MAD and D3(BJ) (89 atoms): 291 s on 16 vCPUs (AMD EPYC).", "searches for saddles and their ends with a learned potential, and not DFT, 3 runs (89 atoms): 20 to 106 s each on one shared H100.", "turning groups about their bonds, with no energies: 1 s on 4 vCPUs (AMD EPYC).", "relaxations with a learned potential, and not DFT, 2 runs (87 to 89 atoms): 14 to 29 s each on one shared H100.", "checks of the proposed structures with the learned potential PET-MAD and D3(BJ), 2 runs (89 atoms): 20 to 241 s each on 8 vCPUs (AMD EPYC).", "r²SCAN+rVV10 relaxation in our DFT code, with the learned potential PET-MAD choosing the steps, 10 runs (84 to 89 atoms): 37 to 181 s each on 16 vCPUs (AMD EPYC, Intel Xeon).", "r²SCAN+rVV10 single point in our DFT code, with a search for lower electronic states, 13 runs (84 to 89 atoms): 74 to 257 s each on 16 vCPUs (AMD EPYC, Intel Xeon).", "r²SCAN+rVV10 relaxation of a molecule in our DFT code, with the learned potential PET-MAD choosing the steps, 2 runs (2 to 5 atoms): 17 s each on 8 vCPUs (AMD EPYC).", "r²SCAN+rVV10 single point of a molecule in our DFT code, with a search for lower electronic states, 2 runs (2 to 5 atoms): 13 to 25 s each on 8 vCPUs (AMD EPYC).", "r²SCAN+rVV10 search for saddles and their ends in our DFT code, with the learned potential PET-MAD choosing the steps (89 atoms): 1,236 s on 16 vCPUs (Intel Xeon).", "search for the lowest product with the learned potential PET-MAD and D3(BJ) (89 atoms): 480 s on 16 vCPUs (AMD EPYC).", "rev-vdW-DF2 single point of a molecule in our DFT code, with a search for lower electronic states, 2 runs (2 to 5 atoms): 9 to 18 s each on 8 vCPUs (AMD EPYC).", "RPBE single point of a molecule in our DFT code, with a search for lower electronic states, 2 runs (2 to 5 atoms): 9 to 28 s each on 8 vCPUs (AMD EPYC, Intel Xeon).", "HSE06-D3(BJ) single point of a molecule in our DFT code, with a search for lower electronic states, 2 runs (2 to 5 atoms): 8 to 19 s each on 8 vCPUs (AMD EPYC).", "rev-vdW-DF2 single point in our DFT code, with a search for lower electronic states (84 atoms): 62 s on 16 vCPUs (AMD EPYC).", "RPBE single point in our DFT code, with a search for lower electronic states (84 atoms): 50 s on 16 vCPUs (AMD EPYC).", "HSE06-D3(BJ) single point in our DFT code, with a search for lower electronic states (84 atoms): 14 s on one H200.", "rev-vdW-DF2 single points on 4 structures in our DFT code, with a search for lower electronic states (89 atoms): 250 s on 16 vCPUs (AMD EPYC).", "RPBE single points on 4 structures in our DFT code, with a search for lower electronic states (89 atoms): 232 s on 16 vCPUs (AMD EPYC).", "HSE06-D3(BJ) single points on 4 structures in our DFT code, with a search for lower electronic states (89 atoms): 58 s on one H200.", "r²SCAN+rVV10 force constants by finite differences in our DFT code, 5 runs (84 to 89 atoms): 331 to 611 s each on 16 vCPUs (AMD EPYC).", "r²SCAN+rVV10 force constants by finite differences in our DFT code, 2 runs (2 to 5 atoms): 61 to 70 s each on 8 vCPUs (AMD EPYC, Intel Xeon).", "single points of a molecule or a capped cluster in HSE06-D3(BJ), ωB97M-V, r²SCAN+rVV10, in a triple-zeta basis, in our DFT code, 7 runs (2 to 19 atoms): 5 to 46 s each on 8 vCPUs (AMD EPYC, Intel Xeon).", "CCSD(T) of a molecule or a capped cluster in a triple-zeta basis, with MP2 in a quadruple-zeta one, in our DFT code, 2 runs (2 to 14 atoms): 5 to 67 s each on 8 vCPUs (Intel Xeon).", "CCSD(T) of a molecule or a capped cluster in a triple-zeta basis, with MP2 in a quadruple-zeta one, in our DFT code, 2 runs (5 to 17 atoms): 16 to 125 s each on 16 vCPUs (AMD EPYC).", "CCSD(T) of a molecule or a capped cluster in a triple-zeta basis, with MP2 in a quadruple-zeta one, in our DFT code, 3 runs (19 atoms): 57 to 109 s each on 32 vCPUs (AMD EPYC, Intel Xeon)."]}